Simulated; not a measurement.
{"formula": "MgNiPdO4", "space_group": "Imma", "property": "refractive index and optical absorption", "method": {"name": "r²SCAN+U by independent particles, moved to HSE06's gap, without excitons, local fields, phonons or spin–orbit coupling", "program": "dft", "known_error": "We have no test on magnets, and in our tests on 54 other crystals with direct gaps over 1.2 eV, it missed the refractive index measured below the gap by 3% on average."}, "notes": ["HSE06 can hold up moments and open a false gap in a compound that is really a metal, as many with one d electron or a mixed valence are.", "The onsets share the error of HSE06's gap. In our tests on 44 magnetic insulators of 3d metals, HSE06 missed the measured gap, mostly an edge of absorption, by 0.7 eV on average, and was usually too wide.", "The remaining notes are on the crystal's structure and ground state.", "In our tests on oxides of divalent Mn or Ni, the gap in r²SCAN with a U was mostly too narrow, by up to 1.8 eV.", "r²SCAN+U can choose the wrong magnetic order, or give one to a crystal that really has none."], "caution": "Some of these results are doubtful; see the notes after them.", "values": {"refractive_index_at_long_wavelengths": 2.35, "electronic_permittivity": 5.52, "refractive_index_at_589_nm": 2.55, "refractive_index_at_589_nm_by_polarisation": {"along a": 2.42, "along b": 2.58, "along c": 2.64}, "birefringence_at_long_wavelengths": 0.168, "birefringence_at_589_nm": 0.218, "abbe_number": null, "onset_of_direct_absorption_at_1_per_μm_eV": 2.14, "onset_above_band_gap_eV": 0.71, "onset_of_direct_absorption_at_10_per_μm_eV": 3.13, "direct_absorption_at_589_nm_per_μm": 0.9, "efficiency_of_an_ideal_solar_cell_0.5_μm_thick_by_direct_absorption_percent": 12.2}, "structure": {"cell": {"a": 5.896, "b": 6.024, "c": 8.585}, "sites": [["Mg", "4e", 0, 0.25, 0.6405], ["Ni", "4c", 0.25, 0.25, 0.25], ["Pd", "4a", 0, 0, 0], ["O", "8h", 0, 0.0179, 0.2331], ["O", "8i", 0.2276, 0.25, 0.0038]], "relaxed_in": "r²SCAN+U (U = 2.4 eV on Ni)", "starting_structure": "a calculated one from the Alexandria database"}, "ground_state": {"method": "r²SCAN+U", "program": "dft", "energy_above_hull_meV_per_atom": 10, "magnetic_order": "antiferromagnetic"}, "notes_on_the_results": {"notes": ["Every transition is moved up by 1.09 eV, which makes the least direct gap 1.43 eV, as in HSE06. That is also its band gap.", "The transition across r²SCAN+U's least direct gap is forbidden or nearly so: its Kane energy 2|p|²/m is under 0.01 eV. No transition at that point up to 3.0 eV higher has a mean Kane energy of 1 eV.", "Direct absorption that is under 1 per μm, but can still matter in a thick piece, begins at the least direct gap of 1.43 eV.", "Some polarisation reaches 1 per μm at 1.98 eV, and at 2.30 eV all of them do, a spread of 0.32 eV. By axis, it is first reached at 1.98 eV along a, 2.30 eV along b and 2.28 eV along c. In between, the strongest absorption falls back to 1.3 per μm, at 2.29 eV.", "Up to 8 eV, the mean ε₂, smoothed by 0.1 eV, has a peak of 6.6 at 5.9 eV.", "Light of 589 nm lies above the direct gap, so the index there is the real part of a complex one, which we haven't tested and which can change fast with the wavelength. The mean index rises by 0.1471 from 656 to 486 nm, for an Abbe number of 10.5, which doesn't count, since the crystal absorbs at or near those wavelengths.", "Sunlight (AM1.5G) offers 31.7 mA/cm² above the band gap of 1.43 eV, of which a film 500 nm thick on a mirror, with no reflection at its front, absorbs 12.0. With only the radiative loss of a perfect absorber with that gap, a film's efficiency would be 12.2%. That is as uncertain as the absorption near the edge.", "The shift exceeds the gap that it corrects, so the strength of the absorption near the edge is uncertain. Where that absorption is strong, the index is uncertain too, even at long wavelengths. In a magnet one shift for all transitions is crude, and those within an ion's own shell, which colour many such crystals, are missing."]}, "run_times": {"this_property": ["HSE06 single point with band energies (28 atoms, 24 k-points, bands at 5 k-points, spin-polarised): 72 s on 16 vCPUs (AMD EPYC).", "r²SCAN+U single point with independent-particle optics (28 atoms, 144 k-points, 72-point k-mesh for the optics, 252 bands, k·p interpolation between the k-points, spin-polarised): 2.1 min on 16 vCPUs (AMD EPYC).", "r²SCAN+U single point with independent-particle optics (28 atoms, 144 k-points, 1 k-point for the optics, 72 empty bands, spin-polarised): 68 s on 16 vCPUs (AMD EPYC).", "Together these used 71 vCPU-minutes."]}}